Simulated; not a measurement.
{"formula": "Lu2Mo3O12", "space_group": "Pbcn", "property": "refractive index and optical absorption", "method": {"name": "r²SCAN by independent particles, moved to HSE06's gap, without excitons, local fields, phonons or spin–orbit coupling", "program": "dft", "known_error": "In our tests on 54 crystals with direct gaps over 1.2 eV, it missed the refractive index measured below the gap by 3% on average, while Abbe numbers were about a quarter too high, and absorption near the edge was often only half the measured."}, "notes": ["r²SCAN puts lutetium's filled 4f level too high, so it may form the valence top here or mix into it, where a real crystal's doesn't.", "The onsets share the error of HSE06's gap. In our tests on 35 oxides of early transition metals to which it gave over 4 eV, HSE06's gap was always wider than the measured one, mostly an edge of absorption, by 1.0 eV on average.", "Coordinates of k are in the reciprocal axes of the conventional cell.", "The remaining notes are on the crystal's structure and ground state.", "In a wide-gap oxide of Ti, V, Nb, Ta, Mo or W, the gap in r²SCAN is typically 0 to 15% below the measured edge of absorption, by our tests."], "caution": "Some of these results are doubtful; see the notes after them.", "values": {"refractive_index_at_long_wavelengths": 1.79, "electronic_permittivity": 3.22, "refractive_index_at_589_nm": 1.83, "refractive_index_at_589_nm_by_polarisation": {"along a": 1.83, "along b": 1.84, "along c": 1.83}, "birefringence_at_long_wavelengths": 0.008, "birefringence_at_589_nm": 0.008, "abbe_number": 29, "onset_of_direct_absorption_at_1_per_μm_eV": 5.57, "onset_above_band_gap_eV": 0.09, "onset_of_direct_absorption_at_10_per_μm_eV": 5.73, "direct_absorption_at_589_nm_per_μm": 0, "efficiency_of_an_ideal_solar_cell_0.5_μm_thick_by_direct_absorption_percent": 0.0}, "structure": {"cell": {"a": 13.753, "b": 9.877, "c": 9.982}, "sites": [["Lu", "8d", 0.1183, 0.2492, 0.0338], ["Mo", "4c", 0, 0.974, 0.25], ["Mo", "8d", 0.1439, 0.3939, 0.383], ["O", "8d", 0.0312, 0.3221, 0.4268], ["O", "8d", 0.0602, 0.1286, 0.8682], ["O", "8d", 0.0858, 0.0778, 0.1684], ["O", "8d", 0.1399, 0.4298, 0.9102], ["O", "8d", 0.1668, 0.3616, 0.2122], ["O", "8d", 0.2364, 0.3216, 0.4826]], "relaxed_in": "r²SCAN", "starting_structure": "a calculated one from the Materials Project"}, "ground_state": {"method": "r²SCAN", "program": "dft", "energy_above_hull_meV_per_atom": 0, "magnetic_order": "none"}, "notes_on_the_results": {"notes": ["Every transition is moved up by 1.13 eV, which makes the least direct gap 5.55 eV, as in HSE06. The band gap in HSE06 is 5.49 eV, and without phonons nothing is absorbed between the two.", "The transition across r²SCAN's least direct gap, at the zone-boundary point k = (0, 0.5, 0), is weak: its Kane energy 2|p|²/m is 0.19 eV, as a mean over polarisations (0.06 along a, 0.12 along b and 0.40 along c). Several states lie at each end, and the Kane energy is summed over those at one end. The first transition at that point whose mean Kane energy is 1 eV or more lies 0.26 eV higher.", "The polarisations' onsets lie close together: their spread, from where one reaches 1 per μm to where all do, is 0.06 eV.", "Up to 13 eV, the mean ε₂, smoothed by 0.1 eV, has peaks of 7.0 at 6.3 eV, 4.8 at 8.2 eV and 3.8 at 10.6 eV.", "Spin–orbit coupling, which is left out, narrows the band gap by 0.17 eV, and may move the onsets by as much."]}, "run_times": {"this_property": ["HSE06 single point with band energies (68 atoms, 4 k-points, bands at 8 k-points): 2.8 min on 32 vCPUs (AMD EPYC).", "r²SCAN single point with independent-particle optics (68 atoms, 18 k-points, 687 bands, k·p interpolation between the k-points): 23 min on 4 vCPUs (Intel Xeon 6975P-C).", "r²SCAN single point with independent-particle optics (68 atoms, 18 k-points, 1 k-point for the optics, 236 empty bands): 9 s on one H100 GPU.", "Together these used 3.0 vCPU-hours and 9 s of an H100."]}}